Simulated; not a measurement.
{"formula": "BaLa2In2Se7", "space_group": "Pbam", "property": "relaxed structure and ground state", "method": {"name": "revPBE+D3", "program": "dft", "in_general": "The crystal is relaxed with density functional theory in a plane-wave PAW code, using revPBE+D3, with spin. That is revPBE, a GGA functional, with the D3(BJ) correction for dispersion forces. DFT starts from a learned potential's guess (PET-MAD or PET-OMat) where that lies near the starting structure, and from the starting structure too where the guess goes far. A few collinear magnetic orders are tried wherever a moment survives, and the relaxation keeps the starting symmetry unless such an order lowers it. All this is at 0 K, for perfectly ordered crystals, without zero-point energy, spin–orbit coupling or a Hubbard U."}, "values": {"volume_Å3_per_atom": 26.78, "density_g_per_cm3": 6.19, "formation_energy_eV_per_atom": -1.489, "band_gap_eV": 0.77, "least_direct_gap_eV": 0.77, "magnetic_order": "none"}, "structure": {"cell": {"a": 12.016, "b": 12.812, "c": 4.174}, "sites": [["Ba", "2a", 0, 0, 0], ["La", "4g", 0.1194, 0.3571, 0], ["In", "4h", 0.2135, 0.621, 0.5], ["Se", "2d", 0, 0.5, 0.5], ["Se", "4g", 0.1394, 0.7204, 0], ["Se", "4h", 0.0765, 0.1943, 0.5], ["Se", "4h", 0.2086, 0.9321, 0.5]], "relaxed_in": "revPBE+D3", "starting_structure": "a calculated one from the Open Quantum Materials Database", "before_relaxation": {"space_group": "Pbam", "cell": {"a": 12.231, "b": 13.044, "c": 4.237}, "sites": [["Ba", "2a", 0, 0, 0], ["La", "4g", 0.117, 0.3579, 0], ["In", "4h", 0.215, 0.6214, 0.5], ["Se", "2d", 0, 0.5, 0.5], ["Se", "4g", 0.1415, 0.7184, 0], ["Se", "4h", 0.0779, 0.1959, 0.5], ["Se", "4h", 0.2113, 0.9338, 0.5]]}}, "notes_on_the_results": {"notes": ["Relaxed BaLa₂In₂Se₇: space group Pbam, 24 atoms in the primitive cell, 26.78 Å³ per atom, 6.19 g/cm³", "Neighbours: Ba has 10 Se (8 at 3.38 and 2 at 3.95 Å). La has 8 Se at 3.00 to 3.39 Å. In has 5 Se at 2.59 to 3.00 Å. Se1 has 2 In at 3.00 Å and 4 La at 3.13 Å. Se2 has 2 In at 2.60 Å (107° apart), 2 La at 3.26 and 3.39 Å and 1 Ba at 3.95 Å. Se3 and Se4 have 1 In at 2.59 to 2.69 Å, 2 La at 3.00 to 3.09 Å and 2 Ba at 3.38 Å.", "Formation energy: −1.489 eV per atom, from bcc Ba (space group Im-3m), double hcp La (space group P6_3/mmc), fcc In (space group Fm-3m, not its usual form) and trigonal Se (space group P3_121).", "Magnetism: no moments survive from a start with parallel spins.", "Band gap (revPBE+D3): 0.77 eV, direct, at Γ."]}, "run_times": {"this_calculation": ["The learned potential PET-MAD, first guess at the structure, which DFT may not use (24 atoms): 11 s on 4 vCPUs (AMD EPYC).", "revPBE+D3 single point, 3 runs (24 atoms): from 50 s (81 k-points) to 88 s (96 k-points) on 4 vCPUs (Intel Xeon), summing to 3.5 min.", "revPBE+D3 relaxation (24 atoms, 32 k-points, 7 steps): 23 s on 16 vCPUs (AMD EPYC).", "revPBE+D3 single point with band energies (24 atoms, 40 k-points, bands at 70 k-points): 29 s on 16 vCPUs (AMD EPYC).", "revPBE+D3 single point with band energies (24 atoms, 40 k-points, bands at 4 k-points): 33 s on 4 vCPUs (Intel Xeon).", "s-dftd3, D3 dispersion energies at several volumes (24 atoms): 2 s on 4 vCPUs (AMD EPYC).", "Together these used 31 vCPU-minutes."]}}